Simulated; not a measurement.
{"formula": "La2Cu4AgSn3", "space_group": "P-4m2", "property": "electric field gradients and quadrupole couplings", "method": {"name": "r²SCAN", "program": "dft", "known_error": "In our tests on 74 crystals, 83 quadrupole couplings of various elements lay typically 10% from the measured ones, and within 25% four times in five, though small ones can be far off."}, "notes": ["The gradients are for atoms at rest. Vzz is the tensor's principal value of largest size. A coupling is the size of eQVzz/h, for the isotope's tabulated quadrupole moment Q (Stone, IAEA, INDC(NDS)-0833, 2021). A site's number counts its element's sites in the structure's order.", "Spin–orbit coupling is left out, which can move the gradients at and beside Sn. In our tests it moved some heavy elements' by next to nothing, and Bi's in Bi₂Se₃ by over half."], "caution": "Some of these results are doubtful; see the notes after them.", "values": {"sites": {"La": {"Vzz_1e21_V_per_m2": 3.37, "asymmetry": 0.81, "isotope": "139La", "quadrupole_coupling_size_MHz": 16.8, "highest_NQR_line_MHz": 3.34}, "Cu1": {"Vzz_1e21_V_per_m2": -1.82, "asymmetry": 0.0, "Vzz_axis": "along c", "isotope": "63Cu", "quadrupole_coupling_size_MHz": 9.67, "highest_NQR_line_MHz": 4.83}, "Cu2": {"Vzz_1e21_V_per_m2": -1.25, "asymmetry": 0.0, "Vzz_axis": "along c", "isotope": "63Cu", "quadrupole_coupling_size_MHz": 6.63, "highest_NQR_line_MHz": 3.32}, "Cu3": {"Vzz_1e21_V_per_m2": 2.32, "asymmetry": 0.12, "Vzz_axis": "at right angles to c", "isotope": "63Cu", "quadrupole_coupling_size_MHz": 12.4, "highest_NQR_line_MHz": 6.2}, "Ag": {"Vzz_1e21_V_per_m2": 10.1, "asymmetry": 0.0}, "Sn1": {"Vzz_1e21_V_per_m2": -8.88, "asymmetry": 0.0}, "Sn2": {"Vzz_1e21_V_per_m2": 3.11, "asymmetry": 0.21}}}, "structure": {"cell": {"a": 4.499, "c": 10.364}, "sites": [["La", "2g", 0, 0.5, 0.241], ["Cu", "1a", 0, 0, 0], ["Cu", "1b", 0.5, 0.5, 0], ["Cu", "2g", 0, 0.5, 0.6255], ["Ag", "1c", 0.5, 0.5, 0.5], ["Sn", "1d", 0, 0, 0.5], ["Sn", "2g", 0, 0.5, 0.87]], "relaxed_in": "r²SCAN", "starting_structure": "a calculated one from the Alexandria database"}, "ground_state": {"method": "r²SCAN", "program": "dft", "energy_above_hull_meV_per_atom": 25, "magnetic_order": "none"}, "notes_on_the_results": {"notes": ["By Löwdin's projections, Cu1's d orbitals hold 9.74 electrons, and dxy + dx²−y² − (dxz + dyz)/2 − dz² is +0.02, with z along the axis of Vzz; Cu2's d orbitals hold 9.74 electrons, and dxy + dx²−y² − (dxz + dyz)/2 − dz² is +0.01, with z along the axis of Vzz; Cu3's d orbitals hold 9.75 electrons, and dxy + dx²−y² − (dxz + dyz)/2 − dz² is −0.03, with z along the axis of Vzz. These counts move charge from anions to cations, so they compare only between sites with like neighbours, and to about 0.03 electron. A positive imbalance makes Vzz more positive, but uneven p orbitals, which aren't counted, often outweigh it.", "At La, Ag, Sn1 and Sn2, a coarser mesh of k-points may change the gradient by up to a quarter, or by 0.04 × 10²¹ V/m² where it is small.", "Where the asymmetry is near 1, Vzz's sign and axis say little."]}, "run_times": {"this_property": ["r²SCAN single point with electric field gradients (10 atoms, 1,960 k-points): 42 s on 16 vCPUs (AMD EPYC).", "r²SCAN single point with electric field gradients (10 atoms, 864 k-points): 66 s on 4 vCPUs (AMD EPYC).", "r²SCAN single point (10 atoms, 432 k-points): 48 s on 4 vCPUs (AMD EPYC).", "Together these used 19 vCPU-minutes."]}}